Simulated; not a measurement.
{"title": "InCl₃(g) → InCl₂* + Cl*, at whichever two nearby dimer atoms give the lowest path (bare Si and bare Si) on Si(001)-2×1", "sort": "dissociative adsorption", "process": "epitaxy on Si from the vapour, or its doping, pretreatment or contamination", "equation": "InCl₃(g) → InCl₂* + Cl*", "surface": "Si(001)-2×1: rows of dimers, eight to a cell. It is clean. The site is whichever two nearby dimer atoms give the lowest path (Si and Si), which are bare. In the equation, * marks a group on the surface.", "molecules": ["indium trichloride"], "series": [{"series": "dissociative adsorption, as the reaction changes (crystal: Si; face: (001)-2×1; cover of the other sites: none; at whichever two nearby dimer atoms give the lowest path (bare Si and bare Si))", "what_changes": "the reaction", "here": "InCl₃(g) → InCl₂* + Cl*"}, {"series": "dissociative adsorption, as the crystal changes (reaction: InCl₃(g) → InCl₂* + Cl*; face: (001)-2×1; cover of the other sites: none; site: whichever two nearby dimer atoms give the lowest path)", "what_changes": "the crystal", "here": "Si, at whichever two nearby dimer atoms give the lowest path (bare Si and bare Si)"}], "method": {"slab": "The slab has 7 atomic layers, and was built at the bulk's r²SCAN+rVV10 lattice constants. Its lowest two layers are held, as is the underside's ending of H. The top's reconstruction and cover were chosen, and weren't tested against others. For this record DFT relaxed all but the 64 held atoms of the slab's 144 (Si₁₁₂H₃₂), in a periodic cell of 15.37 by 15.37 Å at 90° (2.36 nm²) that is 27.5 Å high.", "dft": "Plane-wave PAW DFT in our DFT code, with a cutoff of 510 eV (around which the plane waves fade out), the single k-point (0.25, 0.25), Gaussian smearing of 0.02 eV and a dipole correction. Each gas is one molecule in a box, at the same cutoff. Structures were converged on r²SCAN+rVV10's own forces, to 0.03 eV/Å unless a doubt says otherwise, by our optimiser, in which a learned potential only chooses the next point. Each energy is then a single point with a search for lower electronic states, magnetic ones included. The values in HSE06-D3(BJ), rev-vdW-DF2 and RPBE are such single points on r²SCAN+rVV10's structures, and not those methods' own minima or saddles. RPBE has no dispersion term, so can put a state that dispersion binds, as it does a large adsorbed molecule, far too high.", "search": "Paths were searched with the potential PET-MAD (PET-MAD-S 1.6, learned from r²SCAN without spin), with D3(BJ) added. From 10 choices of reacting atoms it relaxed 112 poses with the bonds half made, tried to climb from 20 of them to saddles, and drove the bonds from 26 other starts, and found 9 paths, repeats included. The choices were of these sorts: the two halves go to the two atoms of one dimer; the two halves go to neighbouring atoms of two dimers in one row; the two halves go to facing atoms of two dimer rows; the two halves go to opposite ends of two neighbouring dimers. One of the lowest paths was then tried in DFT. Each saddle has a negative curvature in DFT, and was followed down on both sides. A lower path, or another reaction altogether, may exist. Any barrier between the gas and the path's start wasn't searched for in DFT.", "zero_point_terms": "They are harmonic, from the vibrations of 11 atoms at and around the reacting bonds, with all the others held. Each is for r²SCAN+rVV10's own states, and needn't suit a method whose value is between others. ", "warnings": "The optimiser's points go through the program's interface for dynamics, which can warn of a trajectory's energy whenever the search jumps to an unrelated structure. A real change of electronic state at a given structure shows against its single point, and is then listed as a doubt."}, "known_errors": ["This sort of step missed our check against measurements. Against 3 measured activation energies of hydrides' and HCl's sticking on Si(001) and Ge(001), with zero-point terms added and the lowest of our mechanisms for each, r²SCAN+rVV10 was off by 0.33 eV on average (98% of their mean size), and too low in each. On the same structures the error was 0.26 eV (77%) in HSE06-D3(BJ), 0.21 eV (62%) in rev-vdW-DF2, 0.19 eV (57%) in RPBE. An apparent activation energy of sticking is only a rough measure of the saddle's energy from the gas.", "In 94 random steps of this kind, a second search with two to four times the tries found a path more than 0.1 eV lower, or one with no barrier, in 6, where barriers averaged 1.0 eV. Six slower ones hadn't ended, and neither search can find a mechanism that wasn't among its routes.", "On our structures, mostly of non-metals, VASP's single points repeated 133 of r²SCAN+rVV10's barriers to 0.008 eV on average (1% of their mean size), and 159 reaction energies to 0.012 eV (1%). A finer k-mesh moved such values by under 0.01 eV on average (under 1%), and by 0.17 eV at most.", "Energies are electronic ones, extrapolated to no smearing, with no zero-point, thermal or entropy terms and no spin–orbit coupling. They hold for this slab and coverage, and the slab's size wasn't varied for this case."], "doubts": ["Some of these results are doubtful; see the notes after them."], "reacting_bonds": {"site_and_mechanism": "the two halves go to neighbouring atoms of two dimers in one row", "bonds_to_form": ["In145–Si11", "Cl146–Si15"], "bonds_to_break": ["In145–Cl146"]}, "outcome": "One saddle was found on the path.", "values": [{"quantity": "barrier, for a later part of the step, with further reactions", "definition": "The energy of the saddle less that of the path's start. It isn't that of the equation as written, since other bonds have changed too (in the path's start, Si10–Cl147 formed, and In145–Cl147 parted).", "eV": {"r²SCAN+rVV10": 0.04, "HSE06-D3(BJ)": 0.01, "rev-vdW-DF2": 0.03, "RPBE": -0.03}, "agreement": "The slab's 3 methods with dispersion span 0.03 eV.", "zero_point_term_to_add_eV": {"r²SCAN+rVV10": 0.0}}, {"quantity": "saddle's energy from the gas, for a later part of the step", "definition": "The energy of the saddle less that of the reactants apart. It's negative where the saddle lies below the gas's level.", "eV": {"r²SCAN+rVV10": -3.37, "HSE06-D3(BJ)": -3.5, "rev-vdW-DF2": -3.24, "RPBE": -2.36}, "agreement": "The slab's 3 methods with dispersion agree on the sign, and span 0.26 eV, or 8% of r²SCAN+rVV10's value. RPBE, without dispersion, has the same sign as r²SCAN+rVV10.", "zero_point_term_to_add_eV": {"r²SCAN+rVV10": 0.04}}, {"quantity": "reverse barrier, for a part of the step, with further reactions", "definition": "The energy of the saddle less that of the path's end. It isn't that of the equation as written, since other bonds have changed too (in the path's end, Si7–In145 and Si10–Cl147 formed, and In145–Cl147 parted).", "eV": {"r²SCAN+rVV10": 0.47, "HSE06-D3(BJ)": 0.33, "rev-vdW-DF2": -0.07, "RPBE": 0.06}, "agreement": "The slab's 3 methods with dispersion disagree on the sign, and span 0.54 eV, or 115% of r²SCAN+rVV10's value.", "zero_point_term_to_add_eV": {"r²SCAN+rVV10": -0.01}}, {"quantity": "largest rise, with further reactions", "definition": "Each method's own largest rise from one state to a later one, between the reactants and the products, among the states that it calculated. In r²SCAN+rVV10 it's from the path's start to the saddle. It isn't that of the equation as written, since other bonds have changed too (in the path's start, Si10–Cl147 formed, and In145–Cl147 parted).", "eV": {"r²SCAN+rVV10": 0.04, "HSE06-D3(BJ)": 0.01, "rev-vdW-DF2": 0.09, "RPBE": 0.0}, "agreement": "The slab's 3 methods with dispersion span 0.08 eV.", "zero_point_term_to_add_eV": {"r²SCAN+rVV10": 0.0}}, {"quantity": "reaction energy, with further reactions", "definition": "The energy of the path's end less that of the reactants apart. It's negative where the step releases energy. The product is the minimum in which this path ends, relaxed again from a start with unpaired spins, and may not be the lowest. It isn't that of the equation as written, since other bonds have changed too (in the path's end, Si7–In145 and Si10–Cl147 formed, and In145–Cl147 parted).", "eV": {"r²SCAN+rVV10": -3.84, "HSE06-D3(BJ)": -3.83, "rev-vdW-DF2": -3.18, "RPBE": -2.42}, "agreement": "The slab's 3 methods with dispersion agree on the sign, and span 0.66 eV, or 17% of r²SCAN+rVV10's value. RPBE, without dispersion, has the same sign as r²SCAN+rVV10.", "zero_point_term_to_add_eV": {"r²SCAN+rVV10": 0.05}}], "notes": ["No rate is given, since the barrier or the vibrations that were calculated don't support one.", "HSE06-D3(BJ)'s values are less sure, since the program warned of the surface before the step, the path's start, the saddle and the path's end (dispersion reference change)."], "states": {"about": "All of these are r²SCAN+rVV10's, unless a key names another method. An atom's number is its place in the cell, and a bonded neighbour is any atom within about 1.3 times the sum of the covalent radii, which at a saddle can be a mere contact. Energies count from the surface before the step, with any arriving gas far away. An imaginary wavenumber is from DFT's curvature along a direction that the optimiser's model gave, so its size is a lower limit. Bader's charges are left out where their basins were doubtful, and on a slab with covalent bonds between like atoms, where their signs can mislead. Löwdin's are on another scale, and are too positive by the electrons that their orbitals miss, as their mean shows. Atoms' moments are Hirshfeld's. A slab's gap and edges are those of the whole thin slab at its k-points, surface states and underside included, so they aren't the material's own. Those points omit Γ, so they can overstate even the slab's gap, and serve only to compare states. Where a molecule has no bound empty level, its LUMO is a state of its box. The dipole is the whole cell's, and is positive where its positive end is on top.", "in_order": [{"state": "the surface before the step", "is": "a minimum", "bonded_neighbours_Å": {"Si11": "Si12 2.34, Si23 2.39, Si27 2.39", "Si15": "Si27 2.33, Si31 2.33, Si16 2.34"}, "loewdin_charges_e": {"Si11": -0.12, "Si15": 0.24, "mean of all atoms": 0.04}, "gap_eV": {"r²SCAN+rVV10": 0.58, "HSE06-D3(BJ)": 0.96}, "band_edges_from_the_vacuum_eV": {"r²SCAN+rVV10": {"highest_filled": -5.34, "lowest_empty": -4.76}, "HSE06-D3(BJ)": {"highest_filled": -5.51, "lowest_empty": -4.55}}, "dipole_e_Å": -0.33}, {"state": "the arriving gas", "is": "a molecule of InCl₃", "lengths_Å": {"In145–Cl146": 2.3}, "bonded_neighbours_Å": {"In145": "Cl148 2.30, Cl147 2.30, Cl146 2.30", "Cl146": "In145 2.30"}, "loewdin_charges_e": {"In145": 1.04, "Cl146": -0.29, "mean of all atoms": 0.04}, "homo_lumo_gap_eV": {"r²SCAN+rVV10": 4.79, "HSE06-D3(BJ)": 5.73}}, {"state": "the path's start", "is": "a minimum", "energy_eV": -3.41, "lengths_Å": {"In145–Si11": 2.59, "Cl146–Si15": 2.11, "In145–Cl146": 3.2}, "bonded_neighbours_Å": {"Si11": "Si27 2.35, Si23 2.36, Si12 2.46, In145 2.59", "Si15": "Cl146 2.11, Si27 2.34, Si31 2.35, Si16 2.39", "In145": "Cl148 2.32, Cl147 2.77, Si11 2.59", "Cl146": "Si15 2.11"}, "loewdin_charges_e": {"Si11": 0.0, "Si15": 0.36, "In145": 0.66, "Cl146": -0.19, "mean of all atoms": 0.04}, "gap_eV": {"r²SCAN+rVV10": 0.38, "HSE06-D3(BJ)": 0.69}, "dipole_e_Å": -0.53, "other_bonds_since_the_reactants": "Si10–Cl147 formed, and In145–Cl147 parted"}, {"state": "the saddle", "is": "a saddle", "energy_eV": -3.37, "lengths_Å": {"In145–Si11": 2.59, "Cl146–Si15": 2.08, "In145–Cl146": 4.52}, "angles_deg": {"Cl146–In145–Si11": 71, "In145–Cl146–Si15": 93}, "imaginary_wavenumber_per_cm": 12, "bonded_neighbours_Å": {"Si11": "Si27 2.35, Si23 2.36, Si12 2.46, In145 2.59", "Si15": "Cl146 2.08, Si27 2.35, Si31 2.35, Si16 2.39", "In145": "Cl148 2.32, Cl147 2.79, Si11 2.59", "Cl146": "Si15 2.08"}, "loewdin_charges_e": {"Si11": 0.01, "Si15": 0.39, "In145": 0.65, "Cl146": -0.22, "mean of all atoms": 0.04}, "gap_eV": {"r²SCAN+rVV10": 0.4, "HSE06-D3(BJ)": 0.72}, "dipole_e_Å": -0.54, "other_bonds_since_the_reactants": "Si10–Cl147 formed, and In145–Cl147 parted"}, {"state": "the path's end", "is": "a minimum", "energy_eV": -3.84, "lengths_Å": {"In145–Si11": 2.67, "Cl146–Si15": 2.08, "In145–Cl146": 5.74}, "bonded_neighbours_Å": {"Si11": "Si23 2.36, Si27 2.38, Si12 2.40, In145 2.67", "Si15": "Cl146 2.08, Si31 2.36, Si27 2.36, Si16 2.39", "In145": "Cl148 2.34, Si11 2.67, Si7 2.69", "Cl146": "Si15 2.08"}, "loewdin_charges_e": {"Si11": -0.05, "Si15": 0.39, "In145": 0.55, "Cl146": -0.23, "mean of all atoms": 0.04}, "moments_muB": {"cell": 0.0, "Si9": 0.58, "Si8": -0.57, "Si16": -0.56, "Si12": 0.55}, "gap_eV": {"r²SCAN+rVV10": 0.6, "HSE06-D3(BJ)": 0.92}, "dipole_e_Å": -0.6, "other_bonds_since_the_reactants": "Si7–In145 and Si10–Cl147 formed, and In145–Cl147 parted"}]}, "structures": {"about": "Positions in Å of the reacting groups and the atoms that hold them, with the vacuum along +z. The slab is periodic in its plane, so two bonded atoms may be printed a cell apart. The minima and saddles are r²SCAN+rVV10's.", "the path's start": "Si7 8.31 3.88 15.23; Si10 3.12 7.70 14.87; Si11 8.44 7.68 14.83; Si12 10.85 7.70 15.32; Si15 8.39 11.46 14.86; Si16 10.75 11.51 14.55; Si23 7.78 5.68 13.77; Si27 7.75 9.58 13.63; Si31 7.72 13.43 13.77; In145 7.02 8.07 16.95; Cl146 7.76 11.19 16.86; Cl147 4.28 7.76 16.76; Cl148 6.76 8.33 19.24", "the saddle": "Si7 8.27 3.94 15.22; Si10 3.13 7.67 14.87; Si11 8.45 7.65 14.82; Si12 10.86 7.65 15.31; Si15 8.40 11.52 14.92; Si16 10.75 11.50 14.55; Si23 7.81 5.69 13.67; Si27 7.72 9.60 13.73; Si31 7.73 13.44 13.74; In145 7.02 7.04 16.89; Cl146 7.88 11.48 16.92; Cl147 4.30 7.62 16.75; Cl148 6.68 6.34 19.08", "the path's end": "Si7 8.40 3.99 15.02; Si10 3.25 7.68 14.92; Si11 8.38 7.59 14.98; Si12 10.78 7.65 14.92; Si15 8.44 11.52 15.01; Si16 10.83 11.54 14.95; Si23 7.85 5.77 13.57; Si27 7.77 9.58 13.84; Si31 7.78 13.41 13.77; In145 7.69 5.82 16.86; Cl146 7.68 11.56 16.94; Cl147 4.10 7.63 16.82; Cl148 6.72 5.74 18.98"}, "notes_on_the_results": {"doubts": ["A further relaxation, which began with an unpaired electron on each lone dangling bond, lowered the path's end by 0.35 eV in r²SCAN+rVV10, and the values use that form. The way to it wasn't calculated, and any other state with two such bonds may be too high by about as much.", "Off the path, the search met a minimum at -3.53 eV in r²SCAN+rVV10, in which bonds have already changed (Si11–Cl147 and Si12–In145 formed, and In145–Cl147 parted). So there may be an easier way, and no value counts from it.", "At the path's start In145–Cl146 parted already. No saddle was located for that, and one may lie higher.", "By the path's start, Si10–Cl147 formed, and In145–Cl147 parted too. The equation doesn't show that, and the energies include it.", "By the path's end, Si7–In145 formed too. The equation doesn't show that, and the energies include it.", "One of the potential's lowest adsorbed complexes reacted as DFT relaxed it, by this step or another, so there may be a way with no barrier, or a deeper well before the saddle.", "At the saddle none of the step's own bonds is clearly forming or breaking: each is either well beyond a bond's length or little changed by the unstable mode, in which In145 moves most. So it's either a very loose saddle or that of another motion on the way, such as a group's turning. Values that rest on it are this path's, and a better path may lie lower.", "The program warned of the electronic state or energy of the path's end (changed order)."]}, "run_times": ["relaxations with the learned potential PET-MAD and D3(BJ) (144 atoms): 34 s on 8 vCPUs (AMD EPYC).", "r²SCAN+rVV10 relaxation in our DFT code, with the learned potential PET-MAD choosing the steps, 20 runs (144 to 152 atoms): 44 to 1,045 s each on 16 vCPUs (AMD EPYC, Intel Xeon).", "r²SCAN+rVV10 single point in our DFT code, with a search for lower electronic states, 24 runs (144 to 148 atoms): 110 to 1,185 s each on 16 vCPUs (AMD EPYC, AMD EPYC 9755, Intel Xeon, Intel Xeon 6975P-C, Intel Xeon Platinum 8488C).", "search for the step's paths with the learned potential PET-MAD and D3(BJ) (148 atoms): 6,046 s on 16 vCPUs (AMD EPYC).", "r²SCAN+rVV10 relaxation of a molecule in our DFT code, with the learned potential PET-MAD choosing the steps (4 atoms): 26 s on 8 vCPUs (AMD EPYC).", "r²SCAN+rVV10 single point of a molecule in our DFT code, with a search for lower electronic states (4 atoms): 24 s on 8 vCPUs (AMD EPYC).", "r²SCAN+rVV10 search for saddles and their ends in our DFT code, with the learned potential PET-MAD choosing the steps, 6 runs (148 atoms): 411 to 5,366 s each on 16 vCPUs (AMD EPYC, Intel Xeon).", "rev-vdW-DF2 single point of a molecule in our DFT code, with a search for lower electronic states (4 atoms): 22 s on 8 vCPUs (AMD EPYC).", "RPBE single point of a molecule in our DFT code, with a search for lower electronic states (4 atoms): 12 s on 8 vCPUs (AMD EPYC).", "HSE06-D3(BJ) single point of a molecule in our DFT code, with a search for lower electronic states (4 atoms): 26 s on 8 vCPUs (AMD EPYC).", "rev-vdW-DF2 single point in our DFT code, with a search for lower electronic states, 3 runs (144 to 148 atoms): 59 to 156 s each on 16 vCPUs (AMD EPYC, Intel Xeon).", "RPBE single point in our DFT code, with a search for lower electronic states, 3 runs (144 to 148 atoms): 51 to 446 s each on 16 vCPUs (AMD EPYC, Intel Xeon).", "HSE06-D3(BJ) single point in our DFT code, with a search for lower electronic states (144 atoms): 22 s on one H200.", "rev-vdW-DF2 single points on 3 structures in our DFT code, with a search for lower electronic states, 2 runs (148 atoms): 366 to 383 s each on 16 vCPUs (AMD EPYC).", "RPBE single points on 3 structures in our DFT code, with a search for lower electronic states, 2 runs (148 atoms): 403 to 475 s each on 16 vCPUs (AMD EPYC, Intel Xeon).", "HSE06-D3(BJ) single points on 3 structures in our DFT code, with a search for lower electronic states, 2 runs (148 atoms): 63 to 74 s each on one H100.", "r²SCAN+rVV10 force constants by finite differences in our DFT code, 8 runs (144 to 148 atoms): 400 to 4,548 s each on 16 vCPUs (AMD EPYC, Intel Xeon, Intel Xeon 6975P-C).", "r²SCAN+rVV10 force constants by finite differences in our DFT code (4 atoms): 139 s on 8 vCPUs (Intel Xeon).", "HSE06-D3(BJ) single point in our DFT code, with a search for lower electronic states, 2 runs (148 atoms): 24 to 37 s each on one H100.", "search for the lowest product with the learned potential PET-MAD and D3(BJ) (148 atoms): 655 s on 16 vCPUs (AMD EPYC)."]}